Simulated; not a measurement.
{"formula": "CaSnO3", "space_group": "R-3", "property": "lattice thermal conductivity", "of": {"temperature_K": 300}, "method": {"name": "the phonons' Boltzmann equation with three-phonon, four-phonon and isotope scattering, and wave-like tunnelling between branches, on forces from r²SCAN", "program": "The DFT code, phono3py 4.13 and FourPhonon 1.3, with our own scripts for the force constants", "known_error": "In our test of r²SCAN near 300 K on 44 crystals that are bonded in three dimensions, it lay typically 13% above single crystals' measured values and 50% above polycrystals', and one in ten was off by a factor of 2."}, "notes": ["The crystal is taken as perfectly ordered, and any mixing of its elements on one kind of site, as in a solid solution, would usually lower the conductivity, and greatly if their masses differ widely.", "The conductivity is a mean over directions, for the perfect lattice as it is at 0 K, whether or not that survives to this temperature.", "The force constants were fitted to the forces in 142 randomly displaced supercells, with Born charges found by perturbation theory with r²SCAN.", "The strongest bonds set the cubic forces' share, which says little of a loosely held atom.", "The carriers' medians are weighted by the heat that each mode carries, and that of the free path needn't be the product of the other two. These medians follow whichever modes still carry the heat, so more scattering can raise them.", "Branches are counted from the lowest at each wavevector.", "The phonons' mesh has 1,089 wavevectors, and a listed mode's share of the heat is that of all its equivalent wavevectors together. The modes nearest Γ also stand for the longer waves that the mesh misses, so their shares, and those of the lowest frequencies, depend on the mesh.", "Tunnelling between branches is in the conductivity, and is left out of the shares of the heat and of the medians.", "The grains' walls are taken to scatter every phonon. The values by axis within one grain have the bulk crystal's tunnelling.", "Wavevectors q are in the reciprocal axes of the conventional cell.", "The values leave out spin–orbit coupling.", "The remaining notes are on the crystal's structure and ground state.", "A real form can lie above another if it is made at high pressure or temperature. DFT can also misrank two forms, as r²SCAN puts rutile above anatase, and hcp Co above bcc.", "The gap in r²SCAN is typically 20 to 30% too narrow, by our tests."], "values": {"conductivity_W_per_m_K": 12, "conductivity_by_axis_W_per_m_K": {"a": 14, "b": 14, "c": 9.5}, "isotopically_pure_conductivity_W_per_m_K": 13, "conductivity_in_100_nm_grains_W_per_m_K": 6.8, "conductivity_by_axis_within_one_100_nm_grain_W_per_m_K": {"a": 7.6, "b": 7.6, "c": 5.2}, "frequency_below_which_heat_is_carried_in_100_nm_grains_cm-1": {"50%": 93, "90%": 234}, "percent_of_heat_by_the_lowest_three_branches_in_100_nm_grains": 66, "lattice_thermal_diffusivity_mm2_per_s": 5.1, "isochoric_heat_capacity_MJ_per_m3_K": 2.42, "heat_carriers": {"median_free_path_nm": 73, "median_speed_km_per_s": 3.3, "median_lifetime_ps": 19, "percent_of_heat_capacity_that_carries_half_the_heat": 0.76}, "frequency_below_which_heat_is_carried_cm-1": {"50%": 66, "90%": 200}, "percent_of_heat_by_frequency_cm-1": {"0 to 25": 7, "25 to 50": 30, "50 to 75": 17, "75 to 100": 19, "100 to 125": 7, "125 to 150": 3, "150 to 175": 4, "175 to 200": 3, "200 to 225": 3, "225 to 250": 2, "over 250": 4}, "percent_of_heat_by_branch": {"1": 22, "2": 30, "3": 29, "4": 2, "5": 2, "6": 3, "7 to 30": 12}, "modes_that_carry_the_most_heat": [{"branch": 3, "at": "q = (1/11, 0, 0)", "equivalent_wavevectors": 6, "frequency_cm-1": 45, "speed_km_per_s": 6.9, "lifetime_ps": 93, "percent_of_heat": 10.3}, {"branch": 2, "at": "q = (1/11, 0, 0)", "equivalent_wavevectors": 6, "frequency_cm-1": 25, "speed_km_per_s": 3.9, "lifetime_ps": 100, "percent_of_heat": 3.7}, {"branch": 2, "at": "q = (1/11, 0, 1/3)", "equivalent_wavevectors": 6, "frequency_cm-1": 35, "speed_km_per_s": 3.5, "lifetime_ps": 110, "percent_of_heat": 3.2}, {"branch": 1, "at": "q = (0, 1/11, 1/3)", "equivalent_wavevectors": 6, "frequency_cm-1": 33, "speed_km_per_s": 3.7, "lifetime_ps": 85, "percent_of_heat": 2.7}, {"branch": 2, "at": "q = (0, 1/11, 1/3)", "equivalent_wavevectors": 6, "frequency_cm-1": 36, "speed_km_per_s": 3.6, "lifetime_ps": 79, "percent_of_heat": 2.4}, {"branch": 1, "at": "q = (1/11, 0, 0)", "equivalent_wavevectors": 6, "frequency_cm-1": 19, "speed_km_per_s": 3.0, "lifetime_ps": 110, "percent_of_heat": 2.3}, {"branch": 3, "at": "q = (1/11, 1/11, 0)", "equivalent_wavevectors": 6, "frequency_cm-1": 76, "speed_km_per_s": 6.6, "lifetime_ps": 28, "percent_of_heat": 2.2}, {"branch": 3, "at": "q = (0, 0, 1/3)", "equivalent_wavevectors": 2, "frequency_cm-1": 43, "speed_km_per_s": 5.7, "lifetime_ps": 66, "percent_of_heat": 2.2}], "heat_capacity_weighted_anharmonic_linewidth_percent_of_frequency": 1.5, "cubic_forces_at_classical_thermal_displacements_percent_of_harmonic": 15, "four_phonon_percent_of_heat_carrying_phonons_scattering": 3, "tunnelling_percent_of_conductivity": 2}, "measured": ["Measured on CaSnO3 (Pnma): thermal conductivity 0.0333 W/(cm K) (338.6 K, specimen density 5.08 g/cm3, 0.57% water absorption).", "Measured on CaSnO3 (Pnma): thermal conductivity 0.03 W/(cm K) (ceramic, 337.4 K, sample density 5.08 g/cm3, water absorption 0.57%, longitudinal heat flow).", "Measured on CaSnO3 (Pnma): thermal conductivity 0.0302 W/(cm K) (ceramic, 317.9 K, sample density 5.08 g/cm3, water absorption 0.57%, longitudinal heat flow).", "Measured on CaSnO3 (Pnma): thermal conductivity 3 W/(m K) (337.4 K, specimen density 5.08 g/cm3, 0.57% water absorption, second run).", "Measured on CaSnO3 (Pnma): thermal conductivity 0.0302 W/(cm K), or 3.02 W/(m K) (ceramic, 317.9 K, sample density 5.08 g/cm3, water absorption 0.57%, longitudinal heat flow).", "Measured on CaSnO3 (Pnma): thermal conductivity 0.0333 W/(cm K) (ceramic, 338.6 K, sample density 5.08 g/cm3, water absorption 0.57%, longitudinal heat flow).", "Measured on CaSnO3 (Pnma): thermal conductivity 0.03 W/(cm K), or 3 W/(m K) (ceramic, 337.4 K, sample density 5.08 g/cm3, water absorption 0.57%, longitudinal heat flow)."], "structure": {"cell": {"a": 5.502, "c": 15.3}, "sites": [["Ca", "6c", 0, 0, 0.1376], ["Sn", "6c", 0, 0, 0.3456], ["O", "18f", 0.0195, 0.3885, 0.924]], "relaxed_in": "r²SCAN", "starting_structure": "a measured one from the Crystallography Open Database"}, "ground_state": {"method": "r²SCAN", "program": "dft", "energy_above_hull_meV_per_atom": 13, "magnetic_order": "none"}, "notes_on_the_results": {"notes": ["The conductivity would be 3% higher without four-phonon scattering, and unchanged in the relaxation-time approximation.", "Our own correction for the longest sound waves, which phono3py's mesh samples poorly, gives 13% of the conductivity.", "Tunnelling isn't calculated again for the mean values without four-phonon scattering, with one isotope of each element and in grains, but is held at 0.29 W/(m K).", "By the fitted force constants, the lowest optical mode at Γ is 158 cm⁻¹, moving the atoms mostly along c, with 87% of its kinetic energy on Sn; and the lowest mode of the waves that double the cell, at q = (1/2, 0, 1/2), is 78 cm⁻¹, moving the atoms mostly perpendicular to c, with 51% of its kinetic energy on Sn, 30% on O and 19% on Ca.", "A separate calculation of its harmonic spectrum, by frozen waves, found no imaginary mode at its own wavevectors.", "The remaining notes are on the crystal's structure and ground state.", "The crystal lies 13 meV per atom above another structure of this formula, a measured one (COD 9015404) in space group Pnma."]}, "run_times": {"this_property": ["Drawing of randomly displaced supercells: 2 s on 4 vCPUs (AMD EPYC).", "r²SCAN single point, 144 runs: from 7 s (30 atoms, 2×2×2 k-mesh) to 27 s (40 atoms, 12 k-points) on 4 vCPUs (AMD EPYC), summing to 35 min.", "r²SCAN single point, 2 runs (50 atoms, 12 k-points): 7 to 12 s each on 16 vCPUs (AMD EPYC).", "r²SCAN DFPT permittivity and Born charges with their ground state (10 atoms, 4×4×4 k-mesh, further k-points of its own for the field's response): 8 s on 16 vCPUs (AMD EPYC).", "phono3py and FourPhonon, phonon Boltzmann transport with three-phonon scattering and randomly sampled four-phonon processes, after a fit of force constants to given forces (10 atoms, 1,089 three-phonon q-points): 5.1 min on 16 vCPUs (AMD EPYC).", "Together these used 3.8 vCPU-hours."]}}